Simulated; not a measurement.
{"formula": "Sr3ScRhO6", "space_group": "R-3c", "property": "infrared spectrum", "method": {"name": "r²SCAN, from the harmonic vibrations at Γ and the Born charges", "program": "dft", "known_error": "In our tests of r²SCAN on 200 measured infrared and Raman lines of 41 crystals, half of the frequencies were within 1.6% and nine in ten within 7%, soft ones worst, but no intensity was compared with a measurement."}, "notes": ["By symmetry, the optical modes are 4A1g + 10Eg, seen in Raman spectra alone; 6A2u + 11Eu, seen in infrared spectra alone; and 5A1u + 6A2g, seen in neither.", "The lines are at their harmonic, transverse frequencies. Stability away from Γ wasn't calculated. Intensities are areas, averaged over directions and for a mole of the formula as it's written. A relative one has the largest as 100, and is null where symmetry forbids the line. Brackets give the direction of the field that is absorbed. Only the main shares of the kinetic energy are given. A line with no motion named may still stretch bonds.", "The remaining notes are on the crystal's structure and ground state.", "In our tests on compounds of Rh, Ir, Pd, Pt or Au with oxygen or a halogen, the gap in r²SCAN was typically 30 to 50% narrower than HSE06's, which may itself be too wide."], "caution": "Some of these results are doubtful; see the notes after them.", "structure": {"cell": {"a": 9.681, "c": 11.036}, "sites": [["Sr", "18e", 0.3695, 0, 0.25], ["Sc", "6a", 0, 0, 0.25], ["Rh", "6b", 0, 0, 0], ["O", "36f", 0.0206, 0.1733, 0.381]], "relaxed_in": "r²SCAN", "starting_structure": "a calculated one from the Materials Project"}, "values": {"infrared_active_lines": 17, "strongest_line_cm-1": 557, "its_intensity_km_per_mol": 1609, "total_intensity_km_per_mol": 7106, "highest_polar_longitudinal_frequency_cm-1": 639, "lines": [{"frequency_cm-1": 115, "symmetry": "A2g", "relative_intensity": null, "raman_active": false, "kinetic_energy": "Sr 97%"}, {"frequency_cm-1": 117, "symmetry": "Eg", "relative_intensity": null, "raman_active": true, "kinetic_energy": "Sr 96%"}, {"frequency_cm-1": 122, "symmetry": "A2u (∥ c)", "relative_intensity": 0, "raman_active": false, "kinetic_energy": "Sr 96%"}, {"frequency_cm-1": 127, "symmetry": "Eu (⊥ c)", "relative_intensity": 0, "raman_active": false, "kinetic_energy": "Sr 98%"}, {"frequency_cm-1": 128, "symmetry": "A1g", "relative_intensity": null, "raman_active": true, "kinetic_energy": "Sr 99%"}, {"frequency_cm-1": 141, "symmetry": "A2u (∥ c)", "relative_intensity": 9, "raman_active": false, "kinetic_energy": "Sr 50%, Rh 27%"}, {"frequency_cm-1": 145, "symmetry": "Eg", "relative_intensity": null, "raman_active": true, "kinetic_energy": "Sr 85%"}, {"frequency_cm-1": 151, "symmetry": "Eu (⊥ c)", "relative_intensity": 0, "raman_active": false, "kinetic_energy": "Rh 48%, Sr 33%, O 19%"}, {"frequency_cm-1": 158, "symmetry": "A2g", "relative_intensity": null, "raman_active": false, "kinetic_energy": "Sr 90%"}, {"frequency_cm-1": 172, "symmetry": "Eg", "relative_intensity": null, "raman_active": true, "kinetic_energy": "Sr 74%"}, {"frequency_cm-1": 177, "symmetry": "A1u", "relative_intensity": null, "raman_active": false, "kinetic_energy": "Sr 94%"}, {"frequency_cm-1": 180, "symmetry": "Eu (⊥ c)", "relative_intensity": 31, "raman_active": false, "kinetic_energy": "Sr 48%, Rh 37%, O 15%"}, {"frequency_cm-1": 184, "symmetry": "Eu (⊥ c)", "relative_intensity": 39, "raman_active": false, "kinetic_energy": "Sr 60%, Rh 22%, O 16%"}, {"frequency_cm-1": 213, "symmetry": "A2g", "relative_intensity": null, "raman_active": false, "kinetic_energy": "O 95%"}, {"frequency_cm-1": 219, "symmetry": "Eg", "relative_intensity": null, "raman_active": true, "kinetic_energy": "O 48%, Sr 38%"}, {"frequency_cm-1": 220, "symmetry": "A1g", "relative_intensity": null, "raman_active": true, "kinetic_energy": "O 99%"}, {"frequency_cm-1": 237, "symmetry": "A1u", "relative_intensity": null, "raman_active": false, "kinetic_energy": "Rh 74%, O 21%"}, {"frequency_cm-1": 255, "symmetry": "A2u (∥ c)", "relative_intensity": 0, "raman_active": false, "kinetic_energy": "O 98%"}, {"frequency_cm-1": 268, "symmetry": "A2g", "relative_intensity": null, "raman_active": false, "kinetic_energy": "O 50%, Sc 42%"}, {"frequency_cm-1": 269, "symmetry": "Eu (⊥ c)", "relative_intensity": 0, "raman_active": false, "kinetic_energy": "Sc 63%, Rh 20%"}, {"frequency_cm-1": 276, "symmetry": "Eg", "relative_intensity": null, "raman_active": true, "kinetic_energy": "O 95%"}, {"frequency_cm-1": 286, "symmetry": "A1u", "relative_intensity": null, "raman_active": false, "kinetic_energy": "O 96%"}, {"frequency_cm-1": 304, "symmetry": "A2u (∥ c)", "relative_intensity": 78, "raman_active": false, "kinetic_energy": "Sc 66%, O 17%, Rh 16%"}, {"frequency_cm-1": 325, "symmetry": "Eu (⊥ c)", "relative_intensity": 4, "raman_active": false, "kinetic_energy": "O 88%"}, {"frequency_cm-1": 347, "symmetry": "Eg", "relative_intensity": null, "raman_active": true, "kinetic_energy": "O 84%, Sc 15%"}, {"frequency_cm-1": 368, "symmetry": "Eu (⊥ c)", "relative_intensity": 0, "raman_active": false, "kinetic_energy": "O 93%"}, {"frequency_cm-1": 370, "symmetry": "Eg", "relative_intensity": null, "raman_active": true, "kinetic_energy": "O 97%"}, {"frequency_cm-1": 379, "symmetry": "Eu (⊥ c)", "relative_intensity": 5, "raman_active": false, "kinetic_energy": "O 91%"}, {"frequency_cm-1": 383, "symmetry": "Eg", "relative_intensity": null, "raman_active": true, "kinetic_energy": "O 59%, Sc 37%", "motion": "stretches Sc–O"}, {"frequency_cm-1": 395, "symmetry": "A2u (∥ c)", "relative_intensity": 90, "raman_active": false, "kinetic_energy": "O 75%, Rh 19%", "motion": "stretches Sc–O"}, {"frequency_cm-1": 407, "symmetry": "Eu (⊥ c)", "relative_intensity": 33, "raman_active": false, "kinetic_energy": "O 84%", "motion": "stretches Sc–O"}, {"frequency_cm-1": 415, "symmetry": "A2g", "relative_intensity": null, "raman_active": false, "kinetic_energy": "O 52%, Sc 46%", "motion": "stretches Sc–O"}, {"frequency_cm-1": 483, "symmetry": "A1g", "relative_intensity": null, "raman_active": true, "kinetic_energy": "O 100%", "motion": "stretches Sc–O"}, {"frequency_cm-1": 501, "symmetry": "A2u (∥ c)", "relative_intensity": 30, "raman_active": false, "kinetic_energy": "O 77%, Rh 17%", "motion": "stretches Rh–O"}, {"frequency_cm-1": 515, "symmetry": "Eu (⊥ c)", "relative_intensity": 20, "raman_active": false, "kinetic_energy": "O 80%, Rh 19%", "motion": "stretches Rh–O"}, {"frequency_cm-1": 516, "symmetry": "A1u", "relative_intensity": null, "raman_active": false, "kinetic_energy": "O 88%", "motion": "stretches Sc–O"}, {"frequency_cm-1": 543, "symmetry": "A1u", "relative_intensity": null, "raman_active": false, "kinetic_energy": "O 93%", "motion": "stretches Rh–O"}, {"frequency_cm-1": 549, "symmetry": "Eg", "relative_intensity": null, "raman_active": true, "kinetic_energy": "O 100%", "motion": "stretches Rh–O"}, {"frequency_cm-1": 557, "symmetry": "Eu (⊥ c)", "relative_intensity": 100, "raman_active": false, "kinetic_energy": "O 83%", "motion": "stretches Rh–O"}, {"frequency_cm-1": 579, "symmetry": "Eg", "relative_intensity": null, "raman_active": true, "kinetic_energy": "O 98%", "motion": "stretches Rh–O"}, {"frequency_cm-1": 590, "symmetry": "A2g", "relative_intensity": null, "raman_active": false, "kinetic_energy": "O 98%", "motion": "stretches Rh–O"}, {"frequency_cm-1": 615, "symmetry": "A1g", "relative_intensity": null, "raman_active": true, "kinetic_energy": "O 100%", "motion": "stretches Rh–O"}]}, "ground_state": {"method": "r²SCAN", "program": "dft", "energy_above_hull_meV_per_atom": 0, "magnetic_order": "none"}, "notes_on_the_results": {"notes": ["The second strongest line, at 395 cm⁻¹, is 90% as strong as the strongest, so a small error could make them change places.", "The Born charges, as means over directions and each element's atoms, are 2.65 for Sr, 3.45 for Sc, 1.34 for Rh and −2.12 for O."]}, "run_times": {"this_property": ["r²SCAN DFPT Γ-point phonons, permittivity and Born charges with their ground state (22 atoms, 54 k-points, 54-point k-mesh for the density and further k-points of its own for the field's response): 48 s on 16 vCPUs (AMD EPYC)."]}}